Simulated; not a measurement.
{"formula": "C13H13BrN2O5", "space_group": "P2_1", "property": "electric field gradients and quadrupole couplings", "method": {"name": "r²SCAN+rVV10", "program": "dft", "known_error": "In our tests on 74 crystals, 83 quadrupole couplings of various elements lay typically 10% from the measured ones, and within 25% four times in five, though small ones can be far off."}, "notes": ["The gradients are for atoms at rest. Vzz is the tensor's principal value of largest size. A coupling is the size of eQVzz/h, for the isotope's tabulated quadrupole moment Q (Stone, IAEA, INDC(NDS)-0833, 2021). A site's number counts its element's sites in the structure's order.", "Our tests had no ²H, and no ¹⁴N in a molecule. Where water or a CH₃, NH₃ or NH₄ group turns, a measured coupling is an average, and can be far smaller.", "The remaining notes are on the crystal's structure and ground state.", "In a crystal of molecules, the gap in r²SCAN+rVV10 was typically 35 to 45% narrower than by G₀W₀ in our tests."], "caution": "Some of these results are doubtful; see the notes after them.", "structure": {"cell": {"a": 5.346, "b": 17.015, "c": 7.327, "beta": 93.42}, "sites": [["C", "2a", 0.0029, 0, 0.2373], ["C", "2a", 0.0124, 0.447, 0.4375], ["C", "2a", 0.0543, 0.6604, 0.1236], ["C", "2a", 0.0364, 0.0959, 0.9752], ["C", "2a", 0.0261, 0.4239, 0.873], ["C", "2a", 0.082, 0.5719, 0.8697], ["C", "2a", 0.1156, 0.4968, 0.5811], ["C", "2a", 0.2604, 0.7028, 0.0727], ["C", "2a", 0.2868, 0.6152, 0.8188], ["C", "2a", 0.3131, 0.8572, 0.6491], ["C", "2a", 0.3161, 0.544, 0.5454], ["C", "2a", 0.378, 0.6794, 0.9182], ["C", "2a", 0.5086, 0.8111, 0.5549], ["H", "2a", 0.0472, 0.8737, 0.2052], ["H", "2a", 0.066, 0.9268, -0.0018], ["H", "2a", 0.1815, 0.8195, 0.7167], ["H", "2a", 0.1955, 0.0627, 0.9317], ["H", "2a", 0.2066, 0.0042, 0.2631], ["H", "2a", 0.3307, 0.753, 0.1504], ["H", "2a", 0.357, 0.5131, 0.2864], ["H", "2a", 0.3966, 0.8977, 0.7509], ["H", "2a", 0.4239, 0.7624, 0.4765], ["H", "2a", 0.3519, 0.2879, 0.3445], ["H", "2a", 0.3942, 0.3492, 0.5375], ["H", "2a", 0.4438, 0.0894, 0.6294], ["H", "2a", 0.5409, 0.7106, 0.8759], ["O", "2a", 0.0834, 0.4426, 0.2804], ["O", "2a", 0.1785, 0.9026, 0.5087], ["O", "2a", 0.4163, 0.5965, 0.6674], ["O", "2a", 0.3283, 0.3344, 0.9769], ["O", "2a", 0.4529, 0.4533, 0.9338], ["N", "2a", 0.2902, 0.4025, 0.9309], ["N", "2a", 0.4389, 0.5443, 0.3919], ["Br", "2a", 0.0998, 0.1922, 0.6607]], "relaxed_in": "r²SCAN+rVV10", "starting_structure": "a measured one from the Crystallography Open Database"}, "values": {"sites": {"C1": {"Vzz_1e21_V_per_m2": -1.15, "asymmetry": 0.35}, "C2": {"Vzz_1e21_V_per_m2": -3.18, "asymmetry": 0.69}, "C3": {"Vzz_1e21_V_per_m2": -3.31, "asymmetry": 0.94}, "C4": {"Vzz_1e21_V_per_m2": 2.2, "asymmetry": 0.14}, "C5": {"Vzz_1e21_V_per_m2": 4.23, "asymmetry": 0.24}, "C6": {"Vzz_1e21_V_per_m2": 1.99, "asymmetry": 0.28}, "C7": {"Vzz_1e21_V_per_m2": -1.55, "asymmetry": 0.11}, "C8": {"Vzz_1e21_V_per_m2": 2.56, "asymmetry": 0.2}, "C9": {"Vzz_1e21_V_per_m2": -3.67, "asymmetry": 0.7}, "C10": {"Vzz_1e21_V_per_m2": 4.79, "asymmetry": 0.12}, "C11": {"Vzz_1e21_V_per_m2": -3.28, "asymmetry": 0.05}, "C12": {"Vzz_1e21_V_per_m2": 2.45, "asymmetry": 0.17}, "C13": {"Vzz_1e21_V_per_m2": 0.6, "asymmetry": 0.13}, "H1": {"Vzz_1e21_V_per_m2": 2.72, "asymmetry": 0.07, "isotope": "2H", "quadrupole_coupling_size_MHz": 0.188, "highest_NQR_line_MHz": 0.144}, "H2": {"Vzz_1e21_V_per_m2": 2.59, "asymmetry": 0.06, "isotope": "2H", "quadrupole_coupling_size_MHz": 0.179, "highest_NQR_line_MHz": 0.137}, "H3": {"Vzz_1e21_V_per_m2": 2.69, "asymmetry": 0.07, "isotope": "2H", "quadrupole_coupling_size_MHz": 0.186, "highest_NQR_line_MHz": 0.143}, "H4": {"Vzz_1e21_V_per_m2": 2.87, "asymmetry": 0.09, "isotope": "2H", "quadrupole_coupling_size_MHz": 0.198, "highest_NQR_line_MHz": 0.153}, "H5": {"Vzz_1e21_V_per_m2": 2.62, "asymmetry": 0.01, "isotope": "2H", "quadrupole_coupling_size_MHz": 0.181, "highest_NQR_line_MHz": 0.136}, "H6": {"Vzz_1e21_V_per_m2": 2.9, "asymmetry": 0.06, "isotope": "2H", "quadrupole_coupling_size_MHz": 0.2, "highest_NQR_line_MHz": 0.153}, "H7": {"Vzz_1e21_V_per_m2": 3.34, "asymmetry": 0.15, "isotope": "2H", "quadrupole_coupling_size_MHz": 0.231, "highest_NQR_line_MHz": 0.182}, "H8": {"Vzz_1e21_V_per_m2": 2.71, "asymmetry": 0.08, "isotope": "2H", "quadrupole_coupling_size_MHz": 0.187, "highest_NQR_line_MHz": 0.144}, "H9": {"Vzz_1e21_V_per_m2": 2.8, "asymmetry": 0.03, "isotope": "2H", "quadrupole_coupling_size_MHz": 0.194, "highest_NQR_line_MHz": 0.147}, "H10": {"Vzz_1e21_V_per_m2": 2.83, "asymmetry": 0.03, "isotope": "2H", "quadrupole_coupling_size_MHz": 0.196, "highest_NQR_line_MHz": 0.148}, "H11": {"Vzz_1e21_V_per_m2": 2.81, "asymmetry": 0.02, "isotope": "2H", "quadrupole_coupling_size_MHz": 0.194, "highest_NQR_line_MHz": 0.147}, "H12": {"Vzz_1e21_V_per_m2": 3.6, "asymmetry": 0.17, "isotope": "2H", "quadrupole_coupling_size_MHz": 0.249, "highest_NQR_line_MHz": 0.198}, "H13": {"Vzz_1e21_V_per_m2": 2.91, "asymmetry": 0.06, "isotope": "2H", "quadrupole_coupling_size_MHz": 0.201, "highest_NQR_line_MHz": 0.154}, "O1": {"Vzz_1e21_V_per_m2": -13.1, "asymmetry": 0.46, "isotope": "17O", "quadrupole_coupling_size_MHz": 8.1, "highest_NQR_line_MHz": 2.34}, "O2": {"Vzz_1e21_V_per_m2": 15.6, "asymmetry": 0.48, "isotope": "17O", "quadrupole_coupling_size_MHz": 9.68, "highest_NQR_line_MHz": 2.79}, "O3": {"Vzz_1e21_V_per_m2": 16.4, "asymmetry": 0.56, "isotope": "17O", "quadrupole_coupling_size_MHz": 10.2, "highest_NQR_line_MHz": 2.9}, "O4": {"Vzz_1e21_V_per_m2": -22.4, "asymmetry": 0.57, "isotope": "17O", "quadrupole_coupling_size_MHz": 13.9, "highest_NQR_line_MHz": 3.94}, "O5": {"Vzz_1e21_V_per_m2": -22.4, "asymmetry": 0.6, "isotope": "17O", "quadrupole_coupling_size_MHz": 13.8, "highest_NQR_line_MHz": 3.91}, "N1": {"Vzz_1e21_V_per_m2": -3.48, "asymmetry": 0.15, "isotope": "14N", "quadrupole_coupling_size_MHz": 1.72, "highest_NQR_line_MHz": 1.36}, "N2": {"Vzz_1e21_V_per_m2": -7.66, "asymmetry": 0.39, "isotope": "14N", "quadrupole_coupling_size_MHz": 3.79, "highest_NQR_line_MHz": 3.21}, "Br": {"Vzz_1e21_V_per_m2": 72.1, "asymmetry": 0.02, "Vzz_axis": "towards a neighbouring C", "isotope": "79Br", "quadrupole_coupling_size_MHz": 538, "highest_NQR_line_MHz": 269}}}, "ground_state": {"method": "r²SCAN+rVV10", "program": "dft", "energy_above_hull_meV_per_atom": 341, "magnetic_order": "none"}, "notes_on_the_results": {"notes": ["Among the atoms of Br, Vzz lies along 2 different directions.", "By Löwdin's projections, Br's p orbital along the axis of Vzz holds 1.21 electrons, and the two across it 1.94 each on average. These counts move charge from anions to cations, so they compare only between sites with like neighbours, and to about 0.03 electron. In our tests such counts followed large changes of a gradient, but not always those of about 10%.", "Where the asymmetry is near 1, Vzz's sign and axis say little.", "The remaining notes are on the crystal's structure and ground state.", "The crystal's relaxation moved far from the starting structure.", "Its volume ends 7% smaller than in the measured structure from which it began. The calculation leaves out thermal and zero-point expansion."]}, "run_times": {"this_property": ["r²SCAN+rVV10 single point with electric field gradients (68 atoms, 72 k-points): 43 s on 16 vCPUs (Intel Xeon).", "r²SCAN+rVV10 single point (68 atoms, 72 k-points): 85 s on 16 vCPUs (Intel Xeon).", "Together these used 34 vCPU-minutes."]}}